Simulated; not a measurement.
{"material": "amorphous Zr₈₉La₁₁ oxide", "family": "amorphous high-κ oxides", "design": {"base": "Zr", "second": "La", "second_percent": 11, "third": null, "third_percent": 0, "fourth": null, "fourth_percent": 0, "nitrogen": 0}, "nominal_atomic_percent": {"La": 3.74, "O": 66.04, "Zr": 30.22}, "method": "One cell of this glass, which learned potentials quenched from the melt and DFT then relaxed. One cell's values scatter about the glass's. Springs kept the hot anions from pairing. So fast a quench leaves more disorder than a real glass has, and the composition may really crystallise or unmix. VASP then calculated the cells in r²SCAN+rVV10 at one k-point, without spin. A cell counts as relaxed if no force is over 0.15 eV/Å. A learned potential proposes how the ions follow a strain or a field, and directions in which it slides are pinned. That can leave one cell's modulus a fifth too high. The moduli are Voigt's averages, an upper bound. Neighbours are counted within 1.32 times the cation's usual distance to its three nearest anions, and their means are over the cations. The mean bond length averages each kind of bond's median. The formation energy is from the elements' crystals and molecules, whose runs had their own cutoff and k-meshes, with no correction. The electrons' responses are plain r²SCAN's. The spectrum is of independent electrons on a finer mesh, with the empty bands raised by HSE06's shift. Tauc's line is fitted where α is 30,000 to 200,000 per cm, and no gap is given where it ends well below the cells' lowest transitions. The index is at 633 nm, from ε∞ in a finite field, with that spectrum's dispersion.", "check_against_measurements": {"summary": "Against measurements on dense films and bulk glasses of oxides and oxynitrides, this method's mean error, and its root-mean-square error in a change, were: density 1% low and 5% (45 cases); Young's modulus 18% low and 21% (29 cases); index 1% high and 3% (34 cases); dielectric constant κ 3% low and 37% (76 cases); Tauc gap 13% low and 23% (31 cases, and 1 with no value). Over amorphous materials of all sorts, they were 1% high and 2% for 50 bond lengths, and 1% high and 13% for 53 coordination numbers. No formation energy or thermal conductivity was compared.", "properties": {"density": {"bar": "met", "least_change_taken_as_resolved": "12%"}, "Young's modulus": {"bar": "missed, with an error in a change of 21% (23% among films), against a bar of 11% and 64% for predicting no change", "least_change_taken_as_resolved": "26%"}, "refractive index": {"bar": "missed, with an error in a change of 4.1% among films, against a bar of 3.5% and 19% for predicting no change", "least_change_taken_as_resolved": "7%"}, "dielectric constant κ": {"bar": "missed, with an error in a change of 37% (45% among films), against a bar of 15% and 90% for predicting no change", "least_change_taken_as_resolved": "57%"}, "Tauc gap": {"bar": "missed, with an error in a change of 23%, against a bar of 9% and 39% for predicting no change", "least_change_taken_as_resolved": "26%"}, "mean bond length": {"bar": "missed, with an error in a change of 2.7% among films, against a bar of 2% and 22% for predicting no change", "least_change_taken_as_resolved": "4%"}, "mean coordination number": {"bar": "missed, with an error in a change of 13% (15% among films), against a bar of 10% and 69% for predicting no change", "least_change_taken_as_resolved": "17%"}}}, "known_limit": "In the comparison with measurements, five of nine films with much La or Zr had a calculated κ of 1.6 to 1.8 times the measured one, though two of LaLuO₃ had a third too little. So a rise in κ that comes from adding either may not be real.", "atoms_in_the_cell": {"La": 4, "O": 66, "Zr": 30}, "density_g_per_cm3": 5.179, "youngs_modulus_gpa": 103.168, "mean_coordination": 6.176, "mean_bond_length_angstrom": 2.156, "formation_energy_ev_per_atom": -3.661, "static_dielectric_constant": 19.796, "refractive_index": 2.09, "tauc_gap_ev": 5.261, "bulk_modulus_gpa": 102.526, "shear_modulus_gpa": 38.718, "electronic_dielectric_constant": 4.225, "hse06_gap_between_levels_at_gamma_ev": 5.046, "failures": [], "structure_from_the_learned_potential": {"cubic_cell_side_angstrom": 11.17, "positions_angstrom": {"La": [[2.254, 5.861, 7.907], [5.577, 7.695, 6.645], [6.199, 0.589, 6.719], [1.891, 2.295, 2.289]], "O": [[7.139, 8.574, 2.899], [10.838, 6.884, 3.013], [9.478, 8.747, 1.814], [9.649, 2.885, 3.58], [7.158, 3.164, 2.532], [5.304, 5.383, 2.445], [2.008, 10.99, 8.022], [1.54, 8.034, 1.482], [2.844, 3.73, 4.186], [1.698, 8.337, 7.981], [5.691, 2.105, 11.049], [9.418, 3.546, 5.877], [8.234, 0.618, 2.973], [4.238, 7.733, 8.824], [7.554, 3.542, 7.688], [6.584, 6.915, 0.762], [4.13, 1.554, 3.192], [4.043, 7.287, 0.571], [9.342, 0.547, 0.73], [7.238, 1.071, 9.173], [9.363, 10.074, 8.595], [6.185, 4.825, 5.097], [3.183, 3.885, 1.092], [0.015, 9.905, 6.723], [5.8, 5.773, 8.136], [10.882, 2.996, 1.123], [0.382, 3.662, 9.353], [9.364, 6.212, 0.256], [6.029, 4.679, 10.645], [4.704, 2.463, 6.125], [10.911, 1.989, 7.235], [2.264, 3.014, 7.4], [8.912, 0.367, 5.893], [9.567, 8.489, 4.968], [5.189, 3.082, 8.719], [9.145, 5.144, 9.18], [1.907, 9.581, 10.276], [2.446, 11.135, 1.937], [2.754, 6.119, 2.928], [6.141, 0.029, 1.578], [4.971, 11.046, 8.669], [10.554, 8.287, 10.183], [8.364, 3.642, 0.355], [4.444, 9.847, 10.814], [7.078, 7.667, 9.388], [8.157, 5.602, 2.831], [8.89, 5.986, 5.11], [11.164, 5.278, 7.208], [3.413, 5.267, 10.012], [4.861, 7.215, 4.346], [5.607, 10.986, 4.487], [3.88, 5.388, 6.315], [3.878, 9.261, 6.737], [0.743, 5.717, 0.262], [2.665, 1.951, 10.235], [0.908, 1.757, 4.499], [2.89, 0.243, 5.462], [2.078, 9.351, 4.143], [0.001, 0.427, 9.661], [9.527, 7.653, 7.588], [7.625, 10.249, 10.817], [7.087, 2.262, 4.954], [1.203, 7.24, 5.553], [7.065, 9.48, 6.689], [9.259, 2.514, 9.53], [4.193, 9.174, 2.464]], "Zr": [[10.232, 1.776, 5.295], [5.634, 4.131, 7.017], [8.812, 7.451, 3.418], [5.877, 0.111, 10.559], [3.72, 10.785, 3.701], [4.097, 3.277, 10.435], [5.384, 7.56, 2.368], [4.259, 5.22, 4.262], [8.014, 4.072, 4.426], [1.505, 7.511, 3.574], [2.876, 9.516, 0.868], [2.78, 2.312, 5.626], [1.951, 9.614, 6.191], [5.442, 6.653, 10.053], [6.232, 1.384, 3.335], [10.371, 4.319, 10.86], [9.869, 3.694, 7.827], [9.045, 9.693, 6.572], [9.11, 0.434, 9.876], [10.797, 7.513, 0.864], [9.045, 2.255, 1.818], [7.181, 3.115, 9.64], [8.915, 7.143, 9.472], [1.313, 1.793, 8.751], [3.517, 9.642, 8.86], [7.961, 10.261, 1.679], [6.984, 4.978, 1.312], [0.321, 9.702, 8.832], [10.425, 6.743, 6.082], [2.69, 5.796, 0.808]]}}, "structure_relaxed_by_dft": {"cubic_cell_side_angstrom": 11.171, "positions_angstrom": {"La": [[2.268, 5.893, 7.898], [5.571, 7.688, 6.651], [6.226, 0.593, 6.703], [1.887, 2.293, 2.272]], "O": [[7.138, 8.557, 2.904], [10.85, 6.901, 3.023], [9.474, 8.748, 1.812], [9.65, 2.872, 3.583], [7.162, 3.171, 2.524], [5.329, 5.386, 2.444], [2.006, 10.987, 8.019], [1.554, 8.009, 1.471], [2.84, 3.733, 4.175], [1.682, 8.326, 7.984], [5.694, 2.106, 11.056], [9.427, 3.548, 5.873], [8.228, 0.621, 2.977], [4.207, 7.721, 8.821], [7.556, 3.556, 7.683], [6.588, 6.924, 0.744], [4.129, 1.568, 3.204], [4.044, 7.305, 0.576], [9.339, 0.543, 0.734], [7.244, 1.081, 9.189], [9.36, 10.074, 8.612], [6.2, 4.827, 5.108], [3.175, 3.894, 1.094], [0.006, 9.908, 6.728], [5.79, 5.771, 8.146], [10.88, 2.99, 1.125], [0.391, 3.657, 9.352], [9.344, 6.22, 0.269], [6.022, 4.678, 10.658], [4.705, 2.455, 6.12], [10.912, 1.992, 7.235], [2.274, 2.988, 7.399], [8.885, 0.38, 5.945], [9.553, 8.494, 4.986], [5.191, 3.086, 8.72], [9.151, 5.156, 9.183], [1.907, 9.579, 10.272], [2.455, 11.132, 1.929], [2.77, 6.108, 2.921], [6.135, 0.022, 1.572], [4.983, 11.044, 8.658], [10.556, 8.288, 10.192], [8.368, 3.646, 0.349], [4.449, 9.841, 10.801], [7.053, 7.673, 9.361], [8.181, 5.6, 2.837], [8.883, 5.997, 5.126], [11.166, 5.287, 7.213], [3.414, 5.279, 10.023], [4.841, 7.206, 4.346], [5.607, 10.997, 4.477], [3.889, 5.379, 6.311], [3.867, 9.244, 6.734], [0.729, 5.712, 0.261], [2.68, 1.938, 10.246], [0.91, 1.761, 4.483], [2.885, 0.237, 5.459], [2.078, 9.358, 4.141], [0.006, 0.426, 9.67], [9.533, 7.659, 7.606], [7.625, 10.234, 10.817], [7.086, 2.264, 4.949], [1.214, 7.248, 5.555], [7.059, 9.473, 6.697], [9.271, 2.525, 9.528], [4.186, 9.17, 2.475]], "Zr": [[10.234, 1.766, 5.3], [5.621, 4.128, 7.022], [8.825, 7.45, 3.424], [5.881, 0.106, 10.553], [3.717, 10.789, 3.695], [4.105, 3.278, 10.453], [5.384, 7.565, 2.371], [4.272, 5.203, 4.247], [8.021, 4.081, 4.433], [1.53, 7.514, 3.575], [2.887, 9.505, 0.856], [2.78, 2.302, 5.61], [1.942, 9.617, 6.191], [5.43, 6.658, 10.052], [6.232, 1.393, 3.32], [10.369, 4.316, 10.857], [9.872, 3.705, 7.822], [9.037, 9.692, 6.59], [9.12, 0.441, 9.881], [10.796, 7.509, 0.869], [9.045, 2.254, 1.82], [7.183, 3.121, 9.639], [8.897, 7.154, 9.483], [1.316, 1.799, 8.764], [3.517, 9.65, 8.849], [7.964, 10.257, 1.676], [7.012, 4.998, 1.302], [0.322, 9.693, 8.841], [10.433, 6.756, 6.091], [2.679, 5.81, 0.803]]}}, "run_times": ["melt and quench on the learned potential PET-MAD-S 1.6 (with VASP's single points, to correct its pressure), 6 runs (98 to 103 atoms): 3,419 to 12,650 s each on 4 vCPUs (AMD EPYC, Intel Xeon).", "r²SCAN+rVV10 relaxation in VASP, 6 runs (98 to 103 atoms): 383 to 1,235 s each on 16 vCPUs (AMD EPYC, Intel Xeon).", "r²SCAN response to a field in VASP, 4 runs (100 to 103 atoms): 2,494 to 3,835 s each on 16 vCPUs (AMD EPYC, Intel Xeon).", "r²SCAN+rVV10 force constants in VASP, 4 runs (100 to 103 atoms): 770 to 981 s each on 16 vCPUs (AMD EPYC).", "r²SCAN+rVV10 elastic constants in VASP, 6 runs (98 to 103 atoms): 1,202 to 2,213 s each on 16 vCPUs (AMD EPYC, Intel Xeon).", "HSE06 levels in VASP, 4 runs (100 to 103 atoms): 290 to 616 s each on 16 vCPUs (AMD EPYC).", "r²SCAN optical spectrum in VASP, 4 runs (100 to 103 atoms): 798 to 991 s each on 16 vCPUs (AMD EPYC)."]}